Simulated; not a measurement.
{"formula": "NiCu3", "space_group": "Cmmm", "property": "magnetocrystalline anisotropy and orbital moments", "method": {"name": "r²SCAN with spin–orbit coupling, in the projected form, by second variation, summed by tetrahedra", "program": "dft", "known_error": "On 20 ferromagnetic metals in our tests, given their measured structures and orders, it had the measured easy direction for 16 and the anisotropy constant within a factor of two for 10, but another order can reverse its sign. r²SCAN has no unique form for spins that can tilt. On 60 random magnets with small cells, in the DFT code but with smearing, older PAW data and coarser k-meshes, the spin–orbit part in its multicollinear form, which we trust less, differed from the projected form's by a median of 21%, and had the other sign for 6. In the projected form, second variation came within 10% of self-consistent runs for 56 of the 58 of those that had both."}, "notes": ["The anisotropy is for 0 K, and includes the dipolar energy. We haven't tested the orbital moments against measurements."], "caution": "Some of these results are doubtful; see the notes after them.", "structure": {"cell": {"a": 2.638, "b": 4.118, "c": 8.248}, "sites": [["Ni", "2a", 0, 0, 0], ["Cu", "2d", 0, 0, 0.5], ["Cu", "4l", 0, 0.5, 0.2471]], "relaxed_in": "r²SCAN", "starting_structure": "a calculated one from the Materials Project"}, "values": {"anisotropy_constant_MJ_per_m3": 0.011, "anisotropy_energy_meV_per_magnetic_atom": 0.003, "easy_axis": "b", "hard_axis": "a", "direction_is_clear_of_the_k_point_error": false, "spin_magnetisation_T": 0.09, "orbital_moments_μB": {"spins along b": {"Ni": 0.037}, "spins along c": {"Ni": 0.047}}}, "ground_state": {"method": "r²SCAN", "program": "dft", "energy_above_hull_meV_per_atom": 61, "magnetic_order": "ferromagnetic", "kind_of_order_is_decided_in_this_method": false}, "notes_on_the_results": {"notes": ["Spin–orbit coupling is added to the collinear state by second variation. In r²SCAN the spin moments within atomic spheres are Ni 0.42 μB.", "The easiest direction comes out as b. Spins along c cost 0.0030 meV per magnetic atom more, and along a, the hardest, 0.0320. The barrier between the first two is K = 0.0107 MJ/m³, to within about 0.0291 from the k-points and how they are summed. K is too near its error, so which direction is easier isn't settled.", "In meV per magnetic atom, the energy along c less that along b is made of +0.0154 from spin–orbit coupling in second variation with smearing, −0.0159 from removing the smearing and +0.0035 from the dipolar fields between the atoms (without a sample's shape). Half the change in each element's spin–orbit energy is Ni +0.0133, Cu +0.0027. That splits what two elements cause together equally between them, and would add up to the first part if second order were exact. The shares leave out what removing the smearing adds, so they are at best a rough guide to which element causes the anisotropy.", "Orbital moments are means over a site's atoms, projected on orthogonalised (Löwdin) atomic orbitals, in second variation, and positive where parallel to the atom's spin.", "The anisotropy field 2|K|/M would be 0.295 T and the hardness 1.27, but no field, magnetic hardness or energy product is given as a value, since K's sign isn't settled.", "The dipolar part is summed over the spin density of the run without spin–orbit coupling. It leaves out each atom's field on itself, taking an atom to be all the points that lie nearest to it. With touching spheres as the atoms, it would be +0.0034 meV per magnetic atom, in place of +0.0035.", "In its projected form, r²SCAN sees the spin density only along the direction that is being tested, so a tilt of the spins away from that direction has no exchange field.", "The finest k-mesh has 6,480 points. The directions' energies are summed on it by tetrahedra, which have no smearing but converge more slowly with the k-mesh. The density, the spin and orbital moments and the elements' shares have a Gaussian smearing of 0.1 eV. The PAW data and the cutoff, of 528 eV, are the defaults of the DFT code.", "The remaining notes are on the crystal's structure and ground state.", "Another structure of this formula, one built by analogy with a form of PdCu₃, in space group P4/mmm, lies 36 meV per atom below the crystal.", "The magnetic order is undecided, since the lowest states are too close to rank with confidence. DFT often gives a metal weak moments that the real one lacks, so this one's may not be real."]}, "run_times": {"this_property": ["r²SCAN single point (4 atoms, 810 k-points, spin-polarised): 25 s on 4 vCPUs (Intel Xeon).", "NumPy and SciPy, dipolar sum over the spin density: 2 s on 4 vCPUs (Intel Xeon).", "r²SCAN single point with force-theorem magnetic anisotropy, continued from the converged state (4 atoms, 810 k-points, 6,480-point k-mesh for the non-self-consistent bands, spin-polarised): 3.1 min on 4 vCPUs (Intel Xeon).", "Together these used 14 vCPU-minutes."]}}